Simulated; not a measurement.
{"material": "amorphous Si₀.₉B₀.₁O₁.₉₅ on 3C-SiC", "family": "amorphous insulators on silicon, germanium and other cubic channels", "design": {"channel": "3C-SiC", "host": "Si", "guest": "B", "share": 0.1, "nitrogen": 0}, "what": "one periodic stack of amorphous Si₀.₉B₀.₁O₁.₉₅ and 3C-SiC(001), with two interfaces", "formula": "B4C60O88Si101", "method": "A stack is periodic, with two abrupt interfaces on 3C-SiC(001), and has no native oxide, interlayer, hydrogen or fixed charge. Both of the channel's faces end in Si. The insulator has just enough extra anions to take the electrons of the faces' cut bonds. The insulator was melted and quenched between the faces by the learned potential PET-MAD, with every mass set to 25 u, under restraints that keep the channel whole, its back bonds free of anions, the anions apart and the film unpolarised. Then r²SCAN relaxed it for up to about eight steps at one k-point, with the channel's inner planes held, and lined up the two sides by the potentials at their atoms. The insulator's edges are medians over 6 cells of the glass alone, which PET-MAD quenched and r²SCAN relaxed. They are from PBE0 with 1/ε∞ of exact exchange, in one snapshot of PET-MAD's zero-point and 300 K vibrations. The channel's edges are HSE06's at r²SCAN's lattice, with the valence edge raised as spin–orbit coupling raises r²SCAN's. The code is our DFT code, but for the channel's lattice and spin–orbit shift and the glass's ε∞, which are VASP's.", "check_against_measurements": {"summary": "This method failed its check, against internal photoemission from one group on 12 channels and photoemission from seven groups on silicon. Between channels, a change in the insulator's conduction edge over the channel's valence edge was 0.68 eV off (root mean square), where 0.5 was allowed and predicting no change gives 0.70. A change of insulator was 0.69 eV off for electrons, against 0.64, and 0.87 for holes, against 0.92. Without silica, both were about twice as far off as predicting no change. Against internal photoemission, the conduction edges of insulators other than silica lay 0.5 eV too low on silicon, on average, and 0.5 eV too high on germanium. Barriers for holes were 0.7 eV too high on average, and Al₂O₃'s and HfO₂'s on silicon 0.9 to 2.3 eV too high. Nine of the alloy channels weren't compared, SiGe among them. The channel's gap, which the barrier for electrons subtracts, is unchecked, as are the density, the permittivity and the bonds.", "properties": {}}, "caveats": ["The potential feels no long-range field, and it sets where the ions near the interface end up, and so the interface's dipole. Melting eight pairs again in r²SCAN moved their mean barriers by up to 0.7 eV, and the standard errors leave that out.", "A stack has a gap if r²SCAN gives it over 0.3 eV at its one k-point. The others are averaged in, and the mean is unsound if they are the majority.", "By our own rule, a cell is partly crystallised if its cations' strongest Bragg peak is over half a perfect crystal's. Glassy ones have 0.15 to 0.4 of it, and some lie between.", "The hybrid's gaps of these glasses can miss those of real films by about 2 eV either way. Silica's is 9.9 eV against a measured 8.9 (Afanas'ev and Stesmans, 2000)."], "against_photoemission": "This very pair wasn't compared. In the check's SiO₂ on 3C-SiC, the insulator's conduction edge over the channel's valence edge is within 0.1 eV of one group's measured value, and the barrier for holes is 1.09 eV above what follows from that group's gap of the insulator. This design may miss by another amount.", "this_stack": {"electron_barrier_ev": 3.719, "hole_barrier_ev": 4.08, "r2scan_gap_at_one_k_point_ev": 2.722}, "mean_of_all_stacks": {"electron_barrier_ev": 3.853, "hole_barrier_ev": 3.946, "percent_with_a_gap": 100.0}, "partly_crystallised": false, "strongest_bragg_peak_of_the_cations": 0.249, "mean_atom_of_the_channel_faces": {"bonds_to_insulator_anions": 2.0, "bonds_to_insulator_cations": 0.0, "bonds_along_the_face": 0.0, "share_with_under_four_bonds": 0.0}, "largest_force_left_ev_angstrom": 0.149, "quench_ps": 13.8, "structure_from_learned_potential": {"lattice_angstrom": [[8.708, 4.354, 0.0], [-4.354, 8.708, 0.0], [0.0, 0.0, 33.614]], "sites_fractional": [["Si", 0.0355, 0.0077, 0.3939], ["Si", 0.3177, 0.1062, 0.3853], ["Si", 0.1846, 0.3947, 0.3857], ["Si", 0.4636, 0.5022, 0.393], ["Si", 0.3884, 0.7986, 0.3844], ["Si", 0.6659, 0.8973, 0.3872], ["Si", 0.6038, 0.2017, 0.3874], ["Si", 0.8968, 0.2989, 0.3877], ["Si", 0.8326, 0.6015, 0.3908], ["Si", 0.1133, 0.704, 0.3846], ["C", 0.2505, 0.2507, 0.3545], ["C", 0.3509, 0.9521, 0.3536], ["C", 0.4432, 0.6458, 0.3556], ["C", 0.5474, 0.3587, 0.3595], ["C", 0.646, 0.0507, 0.3544], ["C", 0.7496, 0.7479, 0.3601], ["C", 0.852, 0.4516, 0.3562], ["C", 0.9529, 0.1444, 0.359], ["C", 0.0548, 0.8576, 0.3571], ["C", 0.1492, 0.549, 0.354], ["Si", 0.0996, 0.1978, 0.3238], ["Si", 0.2003, 0.9028, 0.3228], ["Si", 0.2985, 0.5979, 0.3224], ["Si", 0.401, 0.3033, 0.3239], ["Si", 0.4998, 0.0007, 0.322], ["Si", 0.5992, 0.6958, 0.3249], ["Si", 0.6981, 0.4039, 0.3251], ["Si", 0.8019, 0.0971, 0.3247], ["Si", 0.9003, 0.8036, 0.3254], ["Si", 0.9991, 0.5, 0.3227], ["C", 0.15, 0.05, 0.2914], ["C", 0.45, 0.15, 0.2914], ["C", 0.35, 0.45, 0.2914], ["C", 0.65, 0.55, 0.2914], ["C", 0.55, 0.85, 0.2914], ["C", 0.85, 0.95, 0.2914], ["C", 0.75, 0.25, 0.2914], ["C", 0.05, 0.35, 0.2914], ["C", 0.95, 0.65, 0.2914], ["C", 0.25, 0.75, 0.2914], ["Si", 0.0, 0.0, 0.2591], ["Si", 0.3, 0.1, 0.2591], ["Si", 0.2, 0.4, 0.2591], ["Si", 0.5, 0.5, 0.2591], ["Si", 0.4, 0.8, 0.2591], ["Si", 0.7, 0.9, 0.2591], ["Si", 0.6, 0.2, 0.2591], ["Si", 0.9, 0.3, 0.2591], ["Si", 0.8, 0.6, 0.2591], ["Si", 0.1, 0.7, 0.2591], ["C", 0.25, 0.25, 0.2267], ["C", 0.35, 0.95, 0.2267], ["C", 0.45, 0.65, 0.2267], ["C", 0.55, 0.35, 0.2267], ["C", 0.65, 0.05, 0.2267], ["C", 0.75, 0.75, 0.2267], ["C", 0.85, 0.45, 0.2267], ["C", 0.95, 0.15, 0.2267], ["C", 0.05, 0.85, 0.2267], ["C", 0.15, 0.55, 0.2267], ["Si", 0.1, 0.2, 0.1943], ["Si", 0.2, 0.9, 0.1943], ["Si", 0.3, 0.6, 0.1943], ["Si", 0.4, 0.3, 0.1943], ["Si", 0.5, 1.0, 0.1943], ["Si", 0.6, 0.7, 0.1943], ["Si", 0.7, 0.4, 0.1943], ["Si", 0.8, 0.1, 0.1943], ["Si", 0.9, 0.8, 0.1943], ["Si", 1.0, 0.5, 0.1943], ["C", 0.15, 0.05, 0.1619], ["C", 0.45, 0.15, 0.1619], ["C", 0.35, 0.45, 0.1619], ["C", 0.65, 0.55, 0.1619], ["C", 0.55, 0.85, 0.1619], ["C", 0.85, 0.95, 0.1619], ["C", 0.75, 0.25, 0.1619], ["C", 0.05, 0.35, 0.1619], ["C", 0.95, 0.65, 0.1619], ["C", 0.25, 0.75, 0.1619], ["Si", 0.0, 0.0, 0.1295], ["Si", 0.3, 0.1, 0.1295], ["Si", 0.2, 0.4, 0.1295], ["Si", 0.5, 0.5, 0.1295], ["Si", 0.4, 0.8, 0.1295], ["Si", 0.7, 0.9, 0.1295], ["Si", 0.6, 0.2, 0.1295], ["Si", 0.9, 0.3, 0.1295], ["Si", 0.8, 0.6, 0.1295], ["Si", 0.1, 0.7, 0.1295], ["C", 0.25, 0.25, 0.0972], ["C", 0.35, 0.95, 0.0972], ["C", 0.45, 0.65, 0.0972], ["C", 0.55, 0.35, 0.0972], ["C", 0.65, 0.05, 0.0972], ["C", 0.75, 0.75, 0.0972], ["C", 0.85, 0.45, 0.0972], ["C", 0.95, 0.15, 0.0972], ["C", 0.05, 0.85, 0.0972], ["C", 0.15, 0.55, 0.0972], ["Si", 0.099, 0.1975, 0.0641], ["Si", 0.2016, 0.897, 0.0654], ["Si", 0.2997, 0.5989, 0.065], ["Si", 0.3993, 0.3011, 0.065], ["Si", 0.4981, 0.0029, 0.0655], ["Si", 0.5985, 0.7034, 0.0652], ["Si", 0.7031, 0.4033, 0.0634], ["Si", 0.801, 0.1023, 0.0653], ["Si", 0.8985, 0.798, 0.065], ["Si", 0.9945, 0.4959, 0.0624], ["C", 0.1529, 0.0446, 0.0332], ["C", 0.4486, 0.1522, 0.0328], ["C", 0.3484, 0.4496, 0.0323], ["C", 0.6483, 0.5573, 0.0317], ["C", 0.547, 0.8552, 0.0333], ["C", 0.8505, 0.9509, 0.0344], ["C", 0.7537, 0.2509, 0.0304], ["C", 0.0436, 0.3423, 0.0285], ["C", 0.9417, 0.6476, 0.0295], ["C", 0.2493, 0.7471, 0.0326], ["Si", 0.0066, 0.9791, 0.003], ["Si", 0.3, 0.0981, 0.0011], ["Si", 0.2001, 0.3952, 0.0004], ["Si", 0.4979, 0.5038, 0.0009], ["Si", 0.399, 0.8013, 0.0012], ["Si", 0.6945, 0.9213, 0.0034], ["Si", 0.5966, 0.2079, 0.0015], ["Si", 0.9041, 0.2606, 0.9934], ["Si", 0.7779, 0.6352, 0.9966], ["Si", 0.1004, 0.6915, 0.0008], ["O", 0.2652, 0.4932, 0.697], ["Si", 0.4255, 0.5429, 0.7076], ["O", 0.8598, 0.314, 0.9493], ["Si", 0.946, 0.9144, 0.6696], ["O", 0.4491, 0.653, 0.9785], ["O", 0.4723, 0.2054, 0.6863], ["O", 0.257, 0.1221, 0.6637], ["O", 0.4713, 0.7798, 0.488], ["O", 0.5467, 0.3545, 0.9792], ["O", 0.0297, 0.325, 0.6867], ["Si", 0.719, 0.9938, 0.5415], ["O", 0.2321, 0.5561, 0.8967], ["O", 0.9621, 0.1113, 0.9769], ["O", 0.7482, 0.2952, 0.671], ["O", 0.9102, 0.2018, 0.8768], ["O", 0.0626, 0.1187, 0.558], ["O", 0.3994, 0.5228, 0.5022], ["O", 0.7501, 0.2505, 0.4098], ["O", 0.1846, 0.0622, 0.411], ["O", 0.7904, 0.1361, 0.5611], ["O", 0.0066, 0.5798, 0.7127], ["Si", 0.4496, 0.8652, 0.6983], ["Si", 0.8364, 0.9286, 0.4602], ["O", 0.047, 0.0244, 0.8298], ["Si", 0.1503, 0.9754, 0.5589], ["O", 0.9341, 0.7259, 0.7744], ["O", 0.9227, 0.6263, 0.5807], ["B", 0.3646, 0.2099, 0.6597], ["Si", 0.3558, 0.473, 0.8725], ["Si", 0.5812, 0.6993, 0.8491], ["O", 0.3711, 0.8734, 0.6561], ["O", 0.5504, 0.9586, 0.5418], ["Si", 0.9272, 0.5013, 0.6132], ["O", 0.7048, 0.3871, 0.7835], ["B", 0.0288, 0.4656, 0.5186], ["O", 0.9786, 0.66, 0.4092], ["Si", 0.9165, 0.7939, 0.5809], ["O", 0.7779, 0.8532, 0.5608], ["O", 0.389, 0.9832, 0.7294], ["O", 0.0543, 0.8385, 0.9784], ["O", 0.2655, 0.9034, 0.8669], ["O", 0.5193, 0.5752, 0.4334], ["O", 0.4379, 0.7087, 0.7117], ["Si", 0.6401, 0.5335, 0.7693], ["O", 0.6648, 0.5874, 0.4993], ["O", 0.043, 0.8488, 0.5534], ["O", 0.251, 0.2463, 0.9781], ["O", 0.2839, 0.3981, 0.8343], ["B", 0.4383, 0.3812, 0.6055], ["O", 0.9577, 0.6288, 0.9132], ["O", 0.8728, 0.8151, 0.7019], ["O", 0.9749, 0.3353, 0.5237], ["O", 0.1776, 0.8251, 0.7909], ["O", 0.2512, 0.7508, 0.4098], ["Si", 0.8019, 0.2892, 0.9038], ["Si", 0.8106, 0.6081, 0.4766], ["O", 0.8337, 0.7705, 0.4716], ["Si", 0.1249, 0.4118, 0.82], ["O", 0.7549, 0.5564, 0.9547], ["O", 0.3501, 0.9498, 0.9786], ["O", 0.5238, 0.8447, 0.4083], ["Si", 0.194, 0.9484, 0.8236], ["Si", 0.8894, 0.2321, 0.6903], ["O", 0.7342, 0.9672, 0.4248], ["O", 0.212, 0.9629, 0.6028], ["O", 0.356, 0.301, 0.629], ["Si", 0.9355, 0.2289, 0.5598], ["O", 0.6046, 0.1538, 0.7537], ["Si", 0.8871, 0.6801, 0.7299], ["O", 0.8602, 0.2256, 0.7374], ["Si", 0.7413, 0.2304, 0.7704], ["Si", 0.2354, 0.9656, 0.6496], ["O", 0.7427, 0.7892, 0.9777], ["Si", 0.0986, 0.4793, 0.685], ["Si", 0.5195, 0.0852, 0.718], ["O", 0.9499, 0.5533, 0.4964], ["O", 0.0585, 0.7107, 0.8475], ["O", 0.7775, 0.5411, 0.4327], ["O", 0.651, 0.2189, 0.9037], ["O", 0.9275, 0.342, 0.5964], ["O", 0.9792, 0.97, 0.4385], ["O", 0.0506, 0.2721, 0.8066], ["O", 0.1546, 0.5111, 0.5336], ["O", 0.5792, 0.3759, 0.6092], ["O", 0.1503, 0.5443, 0.9787], ["Si", 0.0763, 0.5929, 0.8813], ["O", 0.8066, 0.1495, 0.8082], ["O", 0.7812, 0.0156, 0.497], ["Si", 0.6615, 0.4186, 0.6498], ["O", 0.5381, 0.4921, 0.6749], ["O", 0.0336, 0.4532, 0.8585], ["O", 0.5292, 0.8594, 0.8475], ["O", 0.4888, 0.4949, 0.7505], ["O", 0.2815, 0.958, 0.5283], ["O", 0.9074, 0.0769, 0.6731], ["Si", 0.4114, 0.9777, 0.853], ["Si", 0.3146, 0.5564, 0.5428], ["O", 0.7857, 0.5241, 0.6384], ["O", 0.1109, 0.9012, 0.675], ["O", 0.319, 0.4391, 0.4113], ["O", 0.1229, 0.5417, 0.7892], ["O", 0.3739, 0.4628, 0.5784], ["O", 0.6325, 0.6432, 0.8058], ["O", 0.9147, 0.8569, 0.6253], ["O", 0.0672, 0.526, 0.6391], ["O", 0.5962, 0.953, 0.695], ["O", 0.3349, 0.0355, 0.812], ["B", 0.5165, 0.2287, 0.8918], ["O", 0.7404, 0.6011, 0.7352], ["Si", 0.9533, 0.1623, 0.8311], ["Si", 0.073, 0.6987, 0.7993], ["Si", 0.7953, 0.5861, 0.9084], ["O", 0.4569, 0.109, 0.879], ["O", 0.6462, 0.0621, 0.9789], ["O", 0.4591, 0.5957, 0.8613], ["O", 0.7768, 0.4412, 0.8858], ["Si", 0.4174, 0.856, 0.5291], ["O", 0.703, 0.6933, 0.8829], ["Si", 0.5128, 0.6176, 0.4804], ["O", 0.459, 0.1511, 0.4101], ["O", 0.0426, 0.349, 0.4102], ["O", 0.4434, 0.3513, 0.8943], ["O", 0.3542, 0.7188, 0.5533]]}, "structure_after_r2scan": {"lattice_angstrom": [[8.708, 4.354, 0.0], [-4.354, 8.708, 0.0], [0.0, 0.0, 33.614]], "sites_fractional": [["Si", 0.0368, 0.0072, 0.3931], ["Si", 0.318, 0.1063, 0.3852], ["Si", 0.1865, 0.3955, 0.3857], ["Si", 0.4663, 0.5014, 0.3933], ["Si", 0.3891, 0.7986, 0.3843], ["Si", 0.6672, 0.8963, 0.3884], ["Si", 0.6046, 0.2016, 0.3875], ["Si", 0.8983, 0.2988, 0.3877], ["Si", 0.8343, 0.6006, 0.391], ["Si", 0.1144, 0.7047, 0.3842], ["C", 0.2512, 0.2512, 0.3546], ["C", 0.3517, 0.9524, 0.3537], ["C", 0.4444, 0.6452, 0.356], ["C", 0.5485, 0.3586, 0.3595], ["C", 0.6477, 0.0494, 0.3553], ["C", 0.7502, 0.7476, 0.3607], ["C", 0.8527, 0.4515, 0.3564], ["C", 0.9538, 0.1444, 0.3589], ["C", 0.0559, 0.8578, 0.3566], ["C", 0.1499, 0.5491, 0.3541], ["Si", 0.1004, 0.198, 0.3239], ["Si", 0.2013, 0.9033, 0.3227], ["Si", 0.2995, 0.5977, 0.3226], ["Si", 0.4015, 0.3036, 0.324], ["Si", 0.501, 0.0006, 0.3224], ["Si", 0.5998, 0.6961, 0.3252], ["Si", 0.6989, 0.4039, 0.3252], ["Si", 0.8022, 0.0971, 0.3249], ["Si", 0.9008, 0.8032, 0.3255], ["Si", 0.9997, 0.5002, 0.3229], ["C", 0.15, 0.05, 0.2914], ["C", 0.45, 0.15, 0.2914], ["C", 0.35, 0.45, 0.2914], ["C", 0.65, 0.55, 0.2914], ["C", 0.55, 0.85, 0.2914], ["C", 0.85, 0.95, 0.2914], ["C", 0.75, 0.25, 0.2914], ["C", 0.05, 0.35, 0.2914], ["C", 0.95, 0.65, 0.2914], ["C", 0.25, 0.75, 0.2914], ["Si", 0.0, 0.0, 0.2591], ["Si", 0.3, 0.1, 0.2591], ["Si", 0.2, 0.4, 0.2591], ["Si", 0.5, 0.5, 0.2591], ["Si", 0.4, 0.8, 0.2591], ["Si", 0.7, 0.9, 0.2591], ["Si", 0.6, 0.2, 0.2591], ["Si", 0.9, 0.3, 0.2591], ["Si", 0.8, 0.6, 0.2591], ["Si", 0.1, 0.7, 0.2591], ["C", 0.25, 0.25, 0.2267], ["C", 0.35, 0.95, 0.2267], ["C", 0.45, 0.65, 0.2267], ["C", 0.55, 0.35, 0.2267], ["C", 0.65, 0.05, 0.2267], ["C", 0.75, 0.75, 0.2267], ["C", 0.85, 0.45, 0.2267], ["C", 0.95, 0.15, 0.2267], ["C", 0.05, 0.85, 0.2267], ["C", 0.15, 0.55, 0.2267], ["Si", 0.1, 0.2, 0.1943], ["Si", 0.2, 0.9, 0.1943], ["Si", 0.3, 0.6, 0.1943], ["Si", 0.4, 0.3, 0.1943], ["Si", 0.5, 1.0, 0.1943], ["Si", 0.6, 0.7, 0.1943], ["Si", 0.7, 0.4, 0.1943], ["Si", 0.8, 0.1, 0.1943], ["Si", 0.9, 0.8, 0.1943], ["Si", 1.0, 0.5, 0.1943], ["C", 0.15, 0.05, 0.1619], ["C", 0.45, 0.15, 0.1619], ["C", 0.35, 0.45, 0.1619], ["C", 0.65, 0.55, 0.1619], ["C", 0.55, 0.85, 0.1619], ["C", 0.85, 0.95, 0.1619], ["C", 0.75, 0.25, 0.1619], ["C", 0.05, 0.35, 0.1619], ["C", 0.95, 0.65, 0.1619], ["C", 0.25, 0.75, 0.1619], ["Si", 0.0, 0.0, 0.1295], ["Si", 0.3, 0.1, 0.1295], ["Si", 0.2, 0.4, 0.1295], ["Si", 0.5, 0.5, 0.1295], ["Si", 0.4, 0.8, 0.1295], ["Si", 0.7, 0.9, 0.1295], ["Si", 0.6, 0.2, 0.1295], ["Si", 0.9, 0.3, 0.1295], ["Si", 0.8, 0.6, 0.1295], ["Si", 0.1, 0.7, 0.1295], ["C", 0.25, 0.25, 0.0972], ["C", 0.35, 0.95, 0.0972], ["C", 0.45, 0.65, 0.0972], ["C", 0.55, 0.35, 0.0972], ["C", 0.65, 0.05, 0.0972], ["C", 0.75, 0.75, 0.0972], ["C", 0.85, 0.45, 0.0972], ["C", 0.95, 0.15, 0.0972], ["C", 0.05, 0.85, 0.0972], ["C", 0.15, 0.55, 0.0972], ["Si", 0.0998, 0.1965, 0.0644], ["Si", 0.202, 0.8967, 0.0654], ["Si", 0.3002, 0.5985, 0.065], ["Si", 0.3999, 0.3004, 0.065], ["Si", 0.4984, 0.0021, 0.0654], ["Si", 0.5991, 0.7027, 0.0651], ["Si", 0.7038, 0.4026, 0.0633], ["Si", 0.8016, 0.1015, 0.0652], ["Si", 0.8986, 0.7976, 0.0652], ["Si", 0.9957, 0.4957, 0.0628], ["C", 0.1534, 0.0439, 0.0334], ["C", 0.4495, 0.1515, 0.0329], ["C", 0.3499, 0.449, 0.0326], ["C", 0.6503, 0.5564, 0.0315], ["C", 0.5474, 0.8543, 0.0334], ["C", 0.8505, 0.9494, 0.0346], ["C", 0.756, 0.2508, 0.0304], ["C", 0.0461, 0.3418, 0.0294], ["C", 0.9432, 0.6471, 0.0301], ["C", 0.25, 0.7469, 0.0328], ["Si", 0.0069, 0.9778, 0.0035], ["Si", 0.3008, 0.0972, 0.0014], ["Si", 0.2018, 0.3941, 0.0011], ["Si", 0.4991, 0.5034, 0.0014], ["Si", 0.3996, 0.8007, 0.0015], ["Si", 0.695, 0.9189, 0.0035], ["Si", 0.5984, 0.2066, 0.002], ["Si", 0.9106, 0.2607, 0.9949], ["Si", 0.7824, 0.6335, 0.9972], ["Si", 0.1012, 0.691, 0.0014], ["O", 0.2967, 0.4837, 0.6993], ["Si", 0.4568, 0.534, 0.7101], ["O", 0.8852, 0.3182, 0.9499], ["Si", 0.9762, 0.9047, 0.6738], ["O", 0.4501, 0.6524, 0.979], ["O", 0.5065, 0.1975, 0.6904], ["O", 0.2887, 0.1175, 0.67], ["O", 0.4891, 0.7704, 0.4903], ["O", 0.5494, 0.354, 0.98], ["O", 0.0599, 0.3168, 0.6882], ["Si", 0.7441, 0.986, 0.5442], ["O", 0.2701, 0.5388, 0.9009], ["O", 0.9622, 0.1098, 0.9778], ["O", 0.7782, 0.2841, 0.6725], ["O", 0.9478, 0.1952, 0.879], ["O", 0.0859, 0.1122, 0.5595], ["O", 0.4157, 0.5139, 0.5045], ["O", 0.7516, 0.2494, 0.4097], ["O", 0.1848, 0.0625, 0.4107], ["O", 0.8147, 0.1297, 0.5635], ["O", 0.0401, 0.5696, 0.7158], ["Si", 0.482, 0.8572, 0.7003], ["Si", 0.8429, 0.9221, 0.4608], ["O", 0.082, 0.0116, 0.8333], ["Si", 0.1783, 0.9725, 0.5627], ["O", 0.9709, 0.7092, 0.779], ["O", 0.9478, 0.6196, 0.5838], ["B", 0.3969, 0.2038, 0.6644], ["Si", 0.395, 0.459, 0.8764], ["Si", 0.6169, 0.6881, 0.8522], ["O", 0.401, 0.8709, 0.6586], ["O", 0.5763, 0.9448, 0.5451], ["Si", 0.9559, 0.4938, 0.6157], ["O", 0.733, 0.3759, 0.7869], ["B", 0.0469, 0.4619, 0.5205], ["O", 0.9798, 0.6622, 0.4088], ["Si", 0.9442, 0.787, 0.5852], ["O", 0.8092, 0.8489, 0.5638], ["O", 0.425, 0.9724, 0.7329], ["O", 0.0542, 0.8372, 0.979], ["O", 0.2991, 0.8895, 0.8707], ["O", 0.5272, 0.5676, 0.4344], ["O", 0.4694, 0.7002, 0.7129], ["Si", 0.6713, 0.523, 0.7722], ["O", 0.6797, 0.577, 0.5004], ["O", 0.0769, 0.8405, 0.5604], ["O", 0.2519, 0.2457, 0.9787], ["O", 0.3259, 0.3874, 0.8372], ["B", 0.4641, 0.3745, 0.6084], ["O", 0.9927, 0.6133, 0.9156], ["O", 0.9087, 0.8067, 0.7075], ["O", 0.9952, 0.3304, 0.5256], ["O", 0.214, 0.8124, 0.7945], ["O", 0.2518, 0.751, 0.4094], ["Si", 0.836, 0.2835, 0.9046], ["Si", 0.8254, 0.6015, 0.4776], ["O", 0.8456, 0.7648, 0.4735], ["Si", 0.167, 0.3985, 0.8229], ["O", 0.7766, 0.5535, 0.9551], ["O", 0.3508, 0.9491, 0.979], ["O", 0.5239, 0.8426, 0.4086], ["Si", 0.2288, 0.9353, 0.8274], ["Si", 0.9197, 0.2244, 0.6926], ["O", 0.7313, 0.9598, 0.4279], ["O", 0.2432, 0.9741, 0.6064], ["O", 0.3868, 0.2932, 0.6332], ["Si", 0.9594, 0.2231, 0.5615], ["O", 0.6416, 0.1392, 0.7571], ["Si", 0.9222, 0.6685, 0.7342], ["O", 0.8919, 0.2243, 0.7398], ["Si", 0.7757, 0.2214, 0.7735], ["Si", 0.2655, 0.9644, 0.6531], ["O", 0.742, 0.7856, 0.9781], ["Si", 0.1299, 0.4705, 0.6871], ["Si", 0.5548, 0.0746, 0.7211], ["O", 0.9656, 0.548, 0.498], ["O", 0.1007, 0.6944, 0.8511], ["O", 0.7888, 0.537, 0.4338], ["O", 0.6884, 0.207, 0.9043], ["O", 0.955, 0.3352, 0.5987], ["O", 0.9802, 0.9659, 0.4372], ["O", 0.0935, 0.2582, 0.8093], ["O", 0.1722, 0.5069, 0.5364], ["O", 0.6059, 0.3721, 0.6114], ["O", 0.1522, 0.5434, 0.9799], ["Si", 0.115, 0.5764, 0.8851], ["O", 0.846, 0.1409, 0.8104], ["O", 0.8004, 0.009, 0.4993], ["Si", 0.6914, 0.4093, 0.652], ["O", 0.5709, 0.4816, 0.6783], ["O", 0.0747, 0.438, 0.8613], ["O", 0.5614, 0.8463, 0.8507], ["O", 0.5196, 0.4884, 0.7532], ["O", 0.3076, 0.9509, 0.5319], ["O", 0.9374, 0.067, 0.6772], ["Si", 0.4448, 0.9642, 0.8571], ["Si", 0.3343, 0.5475, 0.5456], ["O", 0.8157, 0.5155, 0.6417], ["O", 0.1418, 0.8943, 0.6776], ["O", 0.3206, 0.4402, 0.4114], ["O", 0.1638, 0.5282, 0.7921], ["O", 0.3947, 0.4532, 0.5814], ["O", 0.6626, 0.6328, 0.8085], ["O", 0.9386, 0.8448, 0.6303], ["O", 0.0965, 0.5191, 0.6415], ["O", 0.6292, 0.944, 0.6968], ["O", 0.3691, 0.0236, 0.8162], ["B", 0.5524, 0.2139, 0.8945], ["O", 0.7753, 0.5893, 0.7389], ["Si", 0.992, 0.1521, 0.8338], ["Si", 0.1121, 0.6839, 0.8029], ["Si", 0.8293, 0.5771, 0.9098], ["O", 0.4914, 0.0925, 0.8839], ["O", 0.6466, 0.0604, 0.9794], ["O", 0.5006, 0.5813, 0.8669], ["O", 0.8102, 0.4345, 0.8857], ["Si", 0.4412, 0.8457, 0.5319], ["O", 0.7441, 0.6883, 0.8838], ["Si", 0.5274, 0.6077, 0.4816], ["O", 0.4593, 0.1517, 0.4098], ["O", 0.0442, 0.3493, 0.41], ["O", 0.4782, 0.3345, 0.8976], ["O", 0.3778, 0.7093, 0.5565]]}, "definitions": "The barrier for holes is the channel's valence edge less the insulator's, and that for electrons is the insulator's conduction edge less the channel's. By our own rule, the glass's valence edge passes over one filled level for every 20 anions, which in oxides usually puts it 0.2 to 0.7 eV under the highest, and with nitrogen can put it further. Its conduction edge passes over up to as many empty levels that are spread over fewer than ten atoms.", "run_times": ["r²SCAN and HSE06 on the channel's crystal in our DFT code (8 atoms): 9 s on 16 vCPUs (AMD EPYC).", "melt, quench and vibrations of the glass with PET-MAD, 6 runs (118 atoms): 2,269 to 2,342 s each on 4 vCPUs (AMD EPYC).", "r²SCAN relaxation of the glass in our DFT code, 6 runs (118 atoms): 123 to 298 s each on 16 vCPUs (AMD EPYC).", "levels of the glass in our DFT code, once with HSE06 and twice with dielectric-dependent PBE0, 6 runs (118 atoms): 240 to 403 s each on 16 vCPUs (AMD EPYC, Intel Xeon).", "melt and quench of the insulator on the channel with PET-MAD, 10 runs (253 atoms): 647 to 1,498 s each on 16 vCPUs (AMD EPYC, Intel Xeon).", "r²SCAN relaxation of the stack in our DFT code, 10 runs (253 atoms): 77 to 260 s each on 16 vCPUs (AMD EPYC, Intel Xeon)."]}